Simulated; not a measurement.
{"material": "P6₃/mmc V₂AlC(0001) on P-6m2 WC(11-20)", "family": "joints between two conductors", "design": {"substrate": "WC", "film": "V2AlC", "fit": 1}, "method": "One abrupt interface between two stoichiometric slabs in vacuum, at 0 K, with the film strained to the substrate. Indices are on the axes of each space group's standard setting. Each crystal was relaxed beforehand in r²SCAN+rVV10 in VASP. The learned potential PET-MAD ranked its faces and endings, and with D3 chose the arrangement, and but for magnetic metals and some other magnets set the film's thinning and inner displacements and each slab's far face, which DFT holds as they are. r²SCAN+rVV10 in our DFT code (PAW, 480 eV, dipole correction) relaxed up to 6 Å on each side of the interface, and the same atoms of each slab alone, for up to three pairs of endings. The values are those of the pair with the highest work of separation less the cost of its two cuts, which is the potential's less what the bare slabs gain in DFT.", "check_against_measurements": {"summary": "The works were compared with published values for 30 pairs. The 6 pairs of solid elements, whose values rest on estimated surface energies, were 0.27 J/m² off (root mean square), but the 24 of a metal on a carbide, nitride or boride, mostly measured as liquid drops and then raised by 28% (the median by which the solid metals' calculated surface energies exceed their liquids' measured surface tensions), were 1.3 J/m² too high on average, and their differences hardly beat predicting none (1.15 against 1.26 J/m²). The work functions of 41 faces, nearly all of elements, were 0.31 eV off, and 0.11 eV too low on average. Works between other compounds, and the distance, are unchecked. About a fifth of the library was added after this comparison: most of its magnets, ordered alloys and semimetals, every crystal of over 24 atoms, and those with Pr, Nd or a noble gas.", "properties": {"work of separation": {"bar": "missed, with an error in a change of 1.18 J/m², against a bar of 0.45 and 1.44 for predicting no change", "least_change_taken_as_resolved": "1.45 J/m²"}, "contact potential": {"bar": "missed, with an error in a change of 0.41 eV, against a bar of 0.30 and 0.82 for predicting no change", "least_change_taken_as_resolved": "0.45 eV"}}}, "warnings": ["Nothing tests how far the two crystals would react in time, or whether this interface could be grown. Other faces, endings or oxygen contents can give very different values."], "substrate": {"formula": "WC", "space_group": "P-6m2", "lattice_lengths_A": [2.905, 2.905, 2.833], "face": "(11-20)", "cells_in_the_ending": 1, "outer_planes_before_relaxing": "WC, WC at 1.5 Å, WC at 2.9 Å", "on_the_relaxed_bare_face": "each element's outermost atom lies at a depth of 0.0 Å for W and 0.0 Å for C", "bare_work_function_eV": 4.79}, "film": {"formula": "V2AlC", "space_group": "P6_3/mmc", "lattice_lengths_A": [2.88, 2.88, 13.097], "face": "(0001)", "cells_in_the_ending": 1, "outer_planes_before_relaxing": "V, C at 1.1 Å, V at 2.3 Å", "on_the_relaxed_bare_face": "each element's outermost atom lies at a depth of 0.0 Å for V, 1.0 Å for C and 4.4 Å for Al", "note": "The lattice lengths are the unstrained crystal's, and the bare levels the strained film's.", "bare_work_function_eV": 4.91}, "fit": "2 cells of V₂AlC(0001) on 1 of WC(11-20), with [11-20] along [0001], in 14.3 Å² and 32 atoms; the film is strained by +0.9% and −1.6% in the plane and +0.2% along its normal", "values": {"work_of_separation_J_per_m2": 6.23, "shortest_distance_across_A": 2.26, "contact_potential_eV": 0.13}, "standard_errors": {}, "definitions": {"work_of_separation_J_per_m2": "The energy to part the interface into two relaxed slabs, with the film still strained.", "shortest_distance_across_A": "The shortest distance between an atom of the substrate and one of the film.", "contact_potential_eV": "The film's work function less the substrate's, on the bare faces that join."}, "search": ["the learned potential PET-MAD, with D3's dispersion, relaxed 32 placings of 2 pairs of endings, and has a work of separation of 6.87 J/m² for this one", "WC ends, before relaxing and in one cell of its face, in WC, WC at 1.5 Å, WC at 2.9 Å", "V₂AlC ends, before relaxing and in one cell of its face, in V, C at 1.1 Å, V at 2.3 Å"], "other_endings": [], "bonding": "shortest distance across 2.26 Å (V–C, the film's atom first); contacts within 1.17 times their covalent radii and 0.7 Å of both atoms' shortest: V–C 21.0 per nm² at 2.26–2.29 Å, V–W 14.0 per nm² at 2.55 Å", "structure": {"cell_A": [[2.833, 0.0, 0.0], [0.0, 5.031, 0.0], [0.0, 0.0, 36.0]], "symbols": "W C W C W C W C W C W C W C W C Al V C V Al V C V Al V C V Al V C V", "substrate_atoms": 16, "positions_from_the_learned_potential_A": [[2.83, 2.42, 6.55], [1.42, 0.96, 6.58], [0.0, 0.01, 7.84], [1.42, 3.36, 7.87], [0.0, 2.53, 9.34], [1.41, 0.84, 9.34], [0.0, 5.03, 10.79], [1.41, 3.35, 10.79], [0.0, 2.51, 12.27], [1.41, 0.84, 12.24], [0.0, 5.03, 13.68], [1.42, 3.34, 13.72], [0.0, 2.5, 15.24], [1.42, 0.85, 15.11], [0.0, 4.97, 16.45], [1.42, 3.34, 16.77], [1.42, 3.17, 29.45], [0.0, 2.33, 27.25], [1.42, 1.49, 26.12], [1.42, 3.17, 24.98], [0.0, 2.32, 22.83], [1.42, 3.12, 20.69], [1.42, 1.53, 19.51], [0.0, 2.43, 18.27], [0.01, 0.66, 29.45], [1.42, 4.85, 27.25], [0.0, 4.01, 26.12], [0.0, 0.65, 24.98], [1.42, 4.83, 22.83], [0.0, 0.7, 20.67], [0.0, 4.0, 19.63], [1.42, 4.84, 18.56]], "relaxed_positions_A": [[2.83, 2.42, 6.55], [1.42, 0.96, 6.58], [0.0, 0.01, 7.84], [1.42, 3.36, 7.87], [0.0, 2.53, 9.34], [1.41, 0.84, 9.34], [0.0, 5.03, 10.79], [1.41, 3.35, 10.79], [-0.0, 2.52, 12.25], [1.42, 0.85, 12.23], [-0.0, 5.03, 13.66], [1.42, 3.35, 13.72], [-0.0, 2.53, 15.22], [1.42, 0.87, 15.12], [-0.0, 4.99, 16.45], [1.42, 3.34, 16.79], [1.42, 3.14, 29.47], [0.0, 2.3, 27.26], [1.42, 1.45, 26.13], [1.42, 3.13, 25.0], [-0.0, 2.28, 22.85], [1.42, 3.1, 20.69], [1.42, 1.5, 19.52], [0.0, 2.39, 18.27], [0.0, 0.62, 29.47], [1.42, 4.81, 27.26], [0.0, 3.97, 26.13], [0.0, 0.61, 25.0], [1.42, 4.8, 22.85], [0.0, 0.66, 20.67], [0.0, 3.95, 19.63], [1.42, 4.81, 18.55]], "largest_force_eV_per_A": 0.046}, "run_times": ["structure search with the learned potential PET-MAD and D3 (32 atoms): 87 s on 16 vCPUs (AMD EPYC).", "r²SCAN+rVV10 relaxation of a slab in our DFT code, 3 runs (16 to 32 atoms): 22 to 63 s each on 16 vCPUs (AMD EPYC).", "r²SCAN+rVV10 single point of a slab in our DFT code, 3 runs (16 to 32 atoms): 9 to 25 s each on 16 vCPUs (AMD EPYC)."]}